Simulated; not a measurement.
{"material": "monolayer MoSe₂ on Ti(10-10)", "family": "contacts to monolayer semiconductors", "design": {"channel": "MoSe2", "contact": "Ti", "face": "(10-10)"}, "system": "monolayer MoSe₂ on Ti(10-10)", "channel": "MoSe₂", "contact": "Ti", "contact_structure": "hcp", "contact_face": "(10-10)", "method": "One unstrained sheet on a slab of the contact, relaxed in r²SCAN+rVV10 by our DFT code, with 0.1 eV of Gaussian smearing, from a structure that the learned potential PET-MAD had chosen and relaxed. The free sheet's HSE06 band edges, with spin–orbit shifts from r²SCAN in VASP, are placed by the electrostatic potential at the sheet's innermost atoms. The values are the cells' weighted mean.", "check_against_measurements": {"summary": "Against published spectra of 18 monolayers on clean conductors (such as those of Bruix et al.), hole barriers were 0.20 eV off (root mean square, and 0.64 at worst), and the change from one channel to another 0.13 eV off, while three monolayer transistors' electron barriers (Xing et al. and Liu et al.) were 0.16 to 0.63 eV under the calculated ones. The change from one contact to another is much less sure: in those spectra it was 0.23 eV off, no better than predicting no change (0.20), and in devices, mostly of thicker flakes that were calculated as one sheet, it was 0.34 eV off against 0.42, a gain that rests on one laboratory's series, with only 5 of 14 large calculated changes measured at half their size or more. One more measured contact gave no result, as its relaxation didn't settle. A later comparison, with one spectrum each of MoSSe, WSSe, PtTe₂, phosphorene, arsenene and PbI₂ (such as that of Sakano et al.), was worse: their hole barriers were 0.38 eV off (0.73 for phosphorene), and a change of channel 0.41 eV, against 0.73 for predicting none. Beyond those, only the dichalcogenides of Mo and W, PtSe₂, InSe and GaSe were compared. The other properties, the metallic compounds and most of the other contacts weren't.", "properties": {"electron barrier": {"bar": "missed, with an error of 0.23 eV in a change of contact in spectra, against 0.20 for predicting no change, though it met the bar in devices and, over all the spectra, for a change of channel", "least_change_taken_as_resolved": "0.45 eV"}, "hole barrier": {"bar": "missed, with an error of 0.23 eV in a change of contact in spectra, against 0.20 for predicting no change, though it met the bar in devices and, over all the spectra, for a change of channel", "least_change_taken_as_resolved": "0.45 eV"}}, "failed": {"a barrier's change between two contacts, against spectra": "an error in a change of 0.23 eV, against a bar of 0.40 and 0.20 for predicting no change, though it beat that against devices"}}, "limits": "This is an ideal, clean and static contact to an undoped sheet, unlike a metal that is evaporated straight onto one. The free sheet's edges are moved rigidly, which leaves out the contact's screening of the gap and the mixing of their states. Barriers read from transistors can be far lower. Only Fe, Co and Ni have spin, and no charge density wave is looked for. The sheet can shift one thin slab's work function by up to about 0.3 eV.", "notes": ["a spacing that is marked as unreliable counted the atoms within 0.9 Å of the sheet's lowest, and the one beside it is of its whole lowest plane"], "caution": "Some of these results are doubtful; see the notes after them.", "definitions": "The electron barrier is the sheet's conduction edge less the Fermi level, and the hole barrier the Fermi level less its valence edge. The spacing is between the two facing planes of atoms. The work of separation parts the two without letting either relax.", "free_sheet": {"lattice_A": [3.304, 3.304], "ionisation_energy_eV": 5.622, "electron_affinity_eV": 3.817}, "values": {"electron_barrier_eV": 0.92, "hole_barrier_eV": 0.885, "work_function_of_slab_underside_eV": 3.968, "vacuum_level_change_on_adding_sheet_eV": 0.676, "rigid_work_of_separation_J_per_m2": 2.558, "spacing_between_outer_planes_A": 1.847}, "cells": [{"contact_thickness": "8 planes", "contact_strains": [0.0158, -0.0076], "area_A2": 122.88, "weight": 0.5, "values": {"electron_barrier_eV": 0.925, "hole_barrier_eV": 0.88, "work_function_of_slab_underside_eV": 3.958, "vacuum_level_change_on_adding_sheet_eV": 0.69, "rigid_work_of_separation_J_per_m2": 2.558, "spacing_between_outer_planes_A": 1.844}, "largest_force_eV_per_A": 0.021, "structure_from_learned_potential": {"cell_A": [[-1.652, 8.583, 0.0], [-13.215, -5.722, 0.0], [0.0, 0.0, 27.852]], "symbols": ["Mo", "Se", "Se", "Mo", "Se", "Se", "Mo", "Se", "Se", "Mo", "Se", "Se", "Mo", "Se", "Se", "Mo", "Se", "Se", "Mo", "Se", "Se", "Mo", "Se", "Se", "Mo", "Se", "Se", "Mo", "Se", "Se", "Mo", "Se", "Se", "Mo", "Se", "Se", "Mo", "Se", "Se", "Ti", "Ti", "Ti", "Ti", "Ti", "Ti", "Ti", "Ti", "Ti", "Ti", "Ti", "Ti", "Ti", "Ti", "Ti", "Ti", "Ti", "Ti", "Ti", "Ti", "Ti", "Ti", "Ti", "Ti", "Ti", "Ti", "Ti", "Ti", "Ti", "Ti", "Ti", "Ti", "Ti", "Ti", "Ti", "Ti", "Ti", "Ti", "Ti", "Ti", "Ti", "Ti", "Ti", "Ti", "Ti", "Ti", "Ti", "Ti", "Ti", "Ti", "Ti", "Ti", "Ti", "Ti", "Ti", "Ti", "Ti", "Ti", "Ti", "Ti", "Ti", "Ti", "Ti", "Ti", "Ti", "Ti", "Ti", "Ti", "Ti", "Ti", "Ti", "Ti"], "positions_A": [[-24.934, -1.497, 18.952], [-24.752, 0.535, 20.552], [-24.854, 0.563, 17.471], [-26.456, 1.721, 19.077], [-26.404, 3.492, 20.852], [-26.546, 3.474, 17.125], [-21.321, -1.21, 18.966], [-21.482, 0.644, 20.634], [-21.484, 0.503, 17.039], [-23.063, 1.608, 18.934], [-23.14, 3.441, 20.656], [-22.996, 3.384, 17.058], [-24.853, 4.231, 19.014], [-24.76, 6.305, 20.544], [-24.688, 6.229, 17.487], [-19.855, 1.416, 18.911], [-19.826, 3.511, 20.472], [-19.78, 3.543, 17.503], [-21.641, 4.502, 18.965], [-21.431, 6.367, 20.621], [-21.582, 6.273, 17.047], [-16.675, 1.822, 19.033], [-16.615, 3.602, 20.795], [-16.474, 3.684, 17.127], [-17.992, 4.592, 18.963], [-18.281, 6.477, 20.564], [-18.174, 6.491, 17.077], [-19.944, 7.414, 18.855], [-19.88, 9.229, 20.609], [-19.678, 9.447, 17.024], [-12.997, 1.666, 19.156], [-13.294, 3.537, 20.756], [-12.856, 3.63, 16.341], [-14.994, 4.468, 19.137], [-14.932, 6.444, 20.708], [-14.849, 6.43, 17.475], [-16.563, 7.376, 19.02], [-16.578, 9.343, 20.626], [-16.469, 9.522, 17.568], [-10.435, 3.98, 15.198], [-5.343, 4.738, 15.456], [-1.303, 5.492, 15.344], [-9.84, 1.254, 15.484], [-5.146, 1.896, 15.31], [-0.46, 2.71, 15.216], [-8.68, -1.578, 15.507], [-4.939, -1.003, 15.499], [-0.078, -0.229, 15.381], [-6.565, -2.865, 14.368], [-3.726, 6.627, 14.37], [-12.355, 1.882, 14.451], [-7.726, 3.066, 14.551], [-3.055, 3.545, 14.407], [-11.698, -0.85, 14.6], [-7.228, 0.348, 14.329], [-2.581, 0.747, 14.558], [-11.238, -3.577, 14.258], [-8.902, -3.338, 12.869], [-5.965, 6.199, 12.869], [-1.376, 7.153, 12.869], [-10.003, 2.384, 12.869], [-5.414, 3.338, 12.869], [-0.826, 4.292, 12.869], [-9.452, -0.477, 12.869], [-4.864, 0.477, 12.869], [-0.275, 1.43, 12.869], [-6.883, -1.43, 11.942], [-2.294, -0.477, 11.942], [-12.572, 3.338, 11.942], [-7.984, 4.292, 11.942], [-3.395, 5.245, 11.942], [-12.022, 0.477, 11.942], [-7.433, 1.43, 11.942], [-2.845, 2.384, 11.942], [-11.471, -2.384, 11.942], [-9.177, -1.907, 10.271], [-4.588, -0.954, 10.271], [-1.652, 8.583, 10.271], [-10.278, 3.815, 10.271], [-5.69, 4.768, 10.271], [-1.101, 5.722, 10.271], [-9.727, 0.954, 10.271], [-5.139, 1.907, 10.271], [-0.551, 2.861, 10.271], [-7.158, 0.0, 9.393], [-2.57, 0.954, 9.393], [-11.196, -3.815, 9.393], [-6.607, -2.861, 9.393], [-3.671, 6.676, 9.393], [-12.297, 1.907, 9.393], [-7.708, 2.861, 9.393], [-3.12, 3.815, 9.393], [-11.746, -0.954, 9.393], [-9.452, -0.477, 7.837], [-4.864, 0.477, 7.837], [-0.275, 1.43, 7.837], [-8.902, -3.338, 7.837], [-5.965, 6.199, 7.837], [-1.376, 7.153, 7.837], [-10.003, 2.384, 7.837], [-5.414, 3.338, 7.837], [-0.826, 4.292, 7.837], [-7.433, 1.43, 7.0], [-2.845, 2.384, 7.0], [-11.471, -2.384, 7.0], [-6.883, -1.43, 7.0], [-2.294, -0.477, 7.0], [-12.572, 3.338, 7.0], [-7.984, 4.292, 7.0], [-3.395, 5.245, 7.0], [-12.022, 0.477, 7.0]]}, "structure_after_dft": {"cell_A": [[-1.652, 8.583, 0.0], [-13.215, -5.722, 0.0], [0.0, 0.0, 27.852]], "symbols": ["Mo", "Se", "Se", "Mo", "Se", "Se", "Mo", "Se", "Se", "Mo", "Se", "Se", "Mo", "Se", "Se", "Mo", "Se", "Se", "Mo", "Se", "Se", "Mo", "Se", "Se", "Mo", "Se", "Se", "Mo", "Se", "Se", "Mo", "Se", "Se", "Mo", "Se", "Se", "Mo", "Se", "Se", "Ti", "Ti", "Ti", "Ti", "Ti", "Ti", "Ti", "Ti", "Ti", "Ti", "Ti", "Ti", "Ti", "Ti", "Ti", "Ti", "Ti", "Ti", "Ti", "Ti", "Ti", "Ti", "Ti", "Ti", "Ti", "Ti", "Ti", "Ti", "Ti", "Ti", "Ti", "Ti", "Ti", "Ti", "Ti", "Ti", "Ti", "Ti", "Ti", "Ti", "Ti", "Ti", "Ti", "Ti", "Ti", "Ti", "Ti", "Ti", "Ti", "Ti", "Ti", "Ti", "Ti", "Ti", "Ti", "Ti", "Ti", "Ti", "Ti", "Ti", "Ti", "Ti", "Ti", "Ti", "Ti", "Ti", "Ti", "Ti", "Ti", "Ti", "Ti", "Ti"], "positions_A": [[-25.118, -1.472, 18.92], [-24.859, 0.506, 20.569], [-24.964, 0.56, 17.364], [-26.467, 1.725, 19.059], [-26.516, 3.473, 20.834], [-26.652, 3.475, 17.058], [-21.458, -1.248, 18.995], [-21.578, 0.64, 20.611], [-21.589, 0.47, 17.11], [-23.199, 1.562, 18.924], [-23.236, 3.43, 20.628], [-23.097, 3.389, 17.141], [-24.974, 4.228, 19.013], [-24.911, 6.307, 20.542], [-24.827, 6.233, 17.461], [-19.958, 1.518, 18.912], [-19.9, 3.482, 20.555], [-19.905, 3.558, 17.396], [-21.629, 4.443, 18.994], [-21.516, 6.346, 20.611], [-21.689, 6.258, 17.119], [-16.739, 1.795, 19.005], [-16.677, 3.612, 20.699], [-16.635, 3.663, 17.121], [-18.195, 4.58, 18.955], [-18.359, 6.456, 20.59], [-18.236, 6.453, 17.097], [-19.973, 7.344, 18.842], [-19.962, 9.218, 20.558], [-19.808, 9.357, 17.104], [-13.095, 1.656, 19.12], [-13.398, 3.507, 20.74], [-12.987, 3.668, 16.386], [-15.001, 4.393, 19.032], [-15.003, 6.39, 20.62], [-14.933, 6.44, 17.483], [-16.704, 7.381, 18.998], [-16.652, 9.323, 20.626], [-16.565, 9.498, 17.517], [-10.437, 3.973, 15.152], [-5.49, 4.74, 15.382], [-1.209, 5.581, 15.277], [-9.843, 1.302, 15.489], [-5.134, 1.884, 15.208], [-0.466, 2.744, 15.191], [-8.71, -1.552, 15.512], [-4.973, -1.017, 15.5], [-0.165, -0.266, 15.327], [-6.607, -2.787, 14.444], [-3.734, 6.613, 14.39], [-12.4, 1.921, 14.465], [-7.727, 3.075, 14.572], [-3.09, 3.661, 14.45], [-11.726, -0.823, 14.63], [-7.227, 0.337, 14.38], [-2.57, 0.82, 14.536], [-11.262, -3.582, 14.288], [-8.902, -3.338, 12.84], [-5.965, 6.199, 12.84], [-1.376, 7.153, 12.84], [-10.003, 2.384, 12.84], [-5.414, 3.338, 12.84], [-0.826, 4.292, 12.84], [-9.452, -0.477, 12.84], [-4.864, 0.477, 12.84], [-0.275, 1.43, 12.84], [-6.883, -1.43, 11.955], [-2.294, -0.477, 11.955], [-12.572, 3.338, 11.955], [-7.984, 4.292, 11.955], [-3.395, 5.245, 11.955], [-12.022, 0.477, 11.955], [-7.433, 1.43, 11.955], [-2.845, 2.384, 11.955], [-11.471, -2.384, 11.955], [-9.177, -1.907, 10.31], [-4.588, -0.954, 10.31], [-1.652, 8.583, 10.31], [-10.278, 3.815, 10.31], [-5.69, 4.768, 10.31], [-1.101, 5.722, 10.31], [-9.727, 0.954, 10.31], [-5.139, 1.907, 10.31], [-0.551, 2.861, 10.31], [-7.158, 0.0, 9.429], [-2.57, 0.954, 9.429], [-11.196, -3.815, 9.429], [-6.607, -2.861, 9.429], [-3.671, 6.676, 9.429], [-12.297, 1.907, 9.429], [-7.708, 2.861, 9.429], [-3.12, 3.815, 9.429], [-11.746, -0.954, 9.429], [-9.452, -0.477, 7.833], [-4.864, 0.477, 7.833], [-0.275, 1.43, 7.833], [-8.902, -3.338, 7.833], [-5.965, 6.199, 7.833], [-1.376, 7.153, 7.833], [-10.003, 2.384, 7.833], [-5.414, 3.338, 7.833], [-0.826, 4.292, 7.833], [-7.433, 1.43, 6.999], [-2.845, 2.384, 6.999], [-11.471, -2.384, 6.999], [-6.883, -1.43, 6.999], [-2.294, -0.477, 6.999], [-12.572, 3.338, 6.999], [-7.984, 4.292, 6.999], [-3.395, 5.245, 6.999], [-12.022, 0.477, 6.999]]}}, {"contact_thickness": "10 planes", "contact_strains": [0.0158, -0.0076], "area_A2": 122.88, "weight": 0.5, "values": {"electron_barrier_eV": 0.915, "hole_barrier_eV": 0.89, "work_function_of_slab_underside_eV": 3.978, "vacuum_level_change_on_adding_sheet_eV": 0.661, "rigid_work_of_separation_J_per_m2": 2.558, "spacing_between_outer_planes_A": 1.851}, "largest_force_eV_per_A": 0.035, "structure_from_learned_potential": {"cell_A": [[-1.652, 8.583, 0.0], [-13.215, -5.722, 0.0], [0.0, 0.0, 30.45]], "symbols": ["Mo", "Se", "Se", "Mo", "Se", "Se", "Mo", "Se", "Se", "Mo", "Se", "Se", "Mo", "Se", "Se", "Mo", "Se", "Se", "Mo", "Se", "Se", "Mo", "Se", "Se", "Mo", "Se", "Se", "Mo", "Se", "Se", "Mo", "Se", "Se", "Mo", "Se", "Se", "Mo", "Se", "Se", "Ti", "Ti", "Ti", "Ti", "Ti", "Ti", "Ti", "Ti", "Ti", "Ti", "Ti", "Ti", "Ti", "Ti", "Ti", "Ti", "Ti", "Ti", "Ti", "Ti", "Ti", "Ti", "Ti", "Ti", "Ti", "Ti", "Ti", "Ti", "Ti", "Ti", "Ti", "Ti", "Ti", "Ti", "Ti", "Ti", "Ti", "Ti", "Ti", "Ti", "Ti", "Ti", "Ti", "Ti", "Ti", "Ti", "Ti", "Ti", "Ti", "Ti", "Ti", "Ti", "Ti", "Ti", "Ti", "Ti", "Ti", "Ti", "Ti", "Ti", "Ti", "Ti", "Ti", "Ti", "Ti", "Ti", "Ti", "Ti", "Ti", "Ti", "Ti", "Ti", "Ti", "Ti", "Ti", "Ti", "Ti", "Ti", "Ti", "Ti", "Ti", "Ti", "Ti", "Ti", "Ti", "Ti", "Ti", "Ti", "Ti", "Ti"], "positions_A": [[-15.255, 2.451, 21.471], [-15.215, 4.554, 23.026], [-15.16, 4.57, 20.064], [-17.029, 5.534, 21.516], [-16.816, 7.401, 23.168], [-16.971, 7.319, 19.598], [-12.075, 2.877, 21.6], [-12.007, 4.66, 23.354], [-11.871, 4.721, 19.678], [-13.378, 5.646, 21.521], [-13.671, 7.529, 23.121], [-13.553, 7.52, 19.593], [-15.327, 8.456, 21.412], [-15.275, 10.272, 23.169], [-15.068, 10.466, 19.594], [-10.403, 5.565, 21.694], [-10.339, 7.509, 23.287], [-10.239, 7.538, 19.986], [-11.949, 8.426, 21.58], [-11.982, 10.395, 23.201], [-11.846, 10.586, 20.167], [-7.074, 5.251, 21.56], [-6.932, 7.311, 23.129], [-7.049, 7.307, 20.074], [-8.653, 8.503, 21.66], [-8.576, 10.265, 23.45], [-8.712, 10.266, 19.755], [-10.027, 11.306, 21.754], [-10.363, 13.192, 23.327], [-9.964, 13.249, 18.851], [-3.512, 5.545, 21.532], [-3.658, 7.399, 23.2], [-3.675, 7.252, 19.602], [-5.234, 8.362, 21.498], [-5.302, 10.196, 23.217], [-5.171, 10.133, 19.598], [-7.029, 11.011, 21.605], [-6.917, 13.068, 23.147], [-6.872, 12.984, 20.053], [-10.367, 3.518, 17.974], [-5.858, 4.958, 17.765], [-0.64, 5.719, 18.026], [-10.137, 0.554, 18.088], [-5.273, 2.231, 18.04], [-0.58, 2.878, 17.869], [-9.045, -2.132, 17.832], [-4.116, -0.576, 18.085], [-0.338, -0.016, 18.068], [-6.637, -2.554, 16.774], [-3.645, 6.723, 16.928], [-12.347, 1.886, 16.892], [-7.78, 2.873, 16.986], [-3.145, 4.074, 17.113], [-11.662, -1.307, 16.9], [-7.166, 0.147, 17.153], [-2.65, 1.34, 16.883], [-11.2, -4.034, 17.144], [-8.902, -3.338, 15.44], [-5.965, 6.199, 15.44], [-1.376, 7.153, 15.44], [-10.003, 2.384, 15.44], [-5.414, 3.338, 15.44], [-0.826, 4.292, 15.44], [-9.452, -0.477, 15.44], [-4.864, 0.477, 15.44], [-0.275, 1.43, 15.44], [-6.883, -1.43, 14.472], [-2.294, -0.477, 14.472], [-12.572, 3.338, 14.472], [-7.984, 4.292, 14.472], [-3.395, 5.245, 14.472], [-12.022, 0.477, 14.472], [-7.433, 1.43, 14.472], [-2.845, 2.384, 14.472], [-11.471, -2.384, 14.472], [-9.177, -1.907, 12.837], [-4.588, -0.954, 12.837], [-1.652, 8.583, 12.837], [-10.278, 3.815, 12.837], [-5.69, 4.768, 12.837], [-1.101, 5.722, 12.837], [-9.727, 0.954, 12.837], [-5.139, 1.907, 12.837], [-0.551, 2.861, 12.837], [-7.158, 0.0, 11.941], [-2.57, 0.954, 11.941], [-11.196, -3.815, 11.941], [-6.607, -2.861, 11.941], [-3.671, 6.676, 11.941], [-12.297, 1.907, 11.941], [-7.708, 2.861, 11.941], [-3.12, 3.815, 11.941], [-11.746, -0.954, 11.941], [-9.452, -0.477, 10.266], [-4.864, 0.477, 10.266], [-0.275, 1.43, 10.266], [-8.902, -3.338, 10.266], [-5.965, 6.199, 10.266], [-1.376, 7.153, 10.266], [-10.003, 2.384, 10.266], [-5.414, 3.338, 10.266], [-0.826, 4.292, 10.266], [-7.433, 1.43, 9.396], [-2.845, 2.384, 9.396], [-11.471, -2.384, 9.396], [-6.883, -1.43, 9.396], [-2.294, -0.477, 9.396], [-12.572, 3.338, 9.396], [-7.984, 4.292, 9.396], [-3.395, 5.245, 9.396], [-12.022, 0.477, 9.396], [-9.727, 0.954, 7.834], [-5.139, 1.907, 7.834], [-0.551, 2.861, 7.834], [-9.177, -1.907, 7.834], [-4.588, -0.954, 7.834], [-1.652, 8.583, 7.834], [-10.278, 3.815, 7.834], [-5.69, 4.768, 7.834], [-1.101, 5.722, 7.834], [-7.708, 2.861, 7.0], [-3.12, 3.815, 7.0], [-11.746, -0.954, 7.0], [-7.158, 0.0, 7.0], [-2.57, 0.954, 7.0], [-11.196, -3.815, 7.0], [-6.607, -2.861, 7.0], [-3.671, 6.676, 7.0], [-12.297, 1.907, 7.0]]}, "structure_after_dft": {"cell_A": [[-1.652, 8.583, 0.0], [-13.215, -5.722, 0.0], [0.0, 0.0, 30.45]], "symbols": ["Mo", "Se", "Se", "Mo", "Se", "Se", "Mo", "Se", "Se", "Mo", "Se", "Se", "Mo", "Se", "Se", "Mo", "Se", "Se", "Mo", "Se", "Se", "Mo", "Se", "Se", "Mo", "Se", "Se", "Mo", "Se", "Se", "Mo", "Se", "Se", "Mo", "Se", "Se", "Mo", "Se", "Se", "Ti", "Ti", "Ti", "Ti", "Ti", "Ti", "Ti", "Ti", "Ti", "Ti", "Ti", "Ti", "Ti", "Ti", "Ti", "Ti", "Ti", "Ti", "Ti", "Ti", "Ti", "Ti", "Ti", "Ti", "Ti", "Ti", "Ti", "Ti", "Ti", "Ti", "Ti", "Ti", "Ti", "Ti", "Ti", "Ti", "Ti", "Ti", "Ti", "Ti", "Ti", "Ti", "Ti", "Ti", "Ti", "Ti", "Ti", "Ti", "Ti", "Ti", "Ti", "Ti", "Ti", "Ti", "Ti", "Ti", "Ti", "Ti", "Ti", "Ti", "Ti", "Ti", "Ti", "Ti", "Ti", "Ti", "Ti", "Ti", "Ti", "Ti", "Ti", "Ti", "Ti", "Ti", "Ti", "Ti", "Ti", "Ti", "Ti", "Ti", "Ti", "Ti", "Ti", "Ti", "Ti", "Ti", "Ti", "Ti", "Ti", "Ti"], "positions_A": [[-15.395, 2.507, 21.46], [-15.337, 4.471, 23.105], [-15.344, 4.542, 19.942], [-17.064, 5.432, 21.542], [-16.955, 7.337, 23.16], [-17.137, 7.248, 19.668], [-12.168, 2.786, 21.555], [-12.117, 4.606, 23.246], [-12.061, 4.654, 19.679], [-13.64, 5.569, 21.506], [-13.801, 7.448, 23.136], [-13.676, 7.44, 19.652], [-15.414, 8.332, 21.388], [-15.397, 10.208, 23.104], [-15.241, 10.344, 19.652], [-10.433, 5.415, 21.594], [-10.457, 7.392, 23.188], [-10.377, 7.448, 20.028], [-12.141, 8.382, 21.552], [-12.091, 10.321, 23.184], [-11.99, 10.499, 20.07], [-7.365, 5.267, 21.477], [-7.078, 7.225, 23.133], [-7.198, 7.286, 19.918], [-8.702, 8.424, 21.624], [-8.73, 10.189, 23.384], [-8.868, 10.194, 19.656], [-10.186, 11.242, 21.686], [-10.496, 13.094, 23.307], [-10.089, 13.253, 18.924], [-3.686, 5.465, 21.548], [-3.797, 7.352, 23.163], [-3.815, 7.181, 19.662], [-5.421, 8.276, 21.48], [-5.449, 10.144, 23.184], [-5.326, 10.101, 19.702], [-7.18, 10.943, 21.566], [-7.141, 13.026, 23.092], [-7.072, 12.962, 20.024], [-10.457, 3.557, 17.865], [-5.863, 4.908, 17.685], [-0.916, 5.711, 17.931], [-9.857, 0.813, 17.84], [-5.296, 2.279, 18.045], [-0.565, 2.852, 17.747], [-9.082, -2.032, 17.751], [-4.15, -0.565, 18.058], [-0.405, -0.042, 18.049], [-6.66, -2.554, 16.843], [-3.685, 6.768, 17.003], [-12.362, 1.854, 16.935], [-7.829, 2.915, 16.998], [-3.149, 4.053, 17.132], [-11.72, -1.097, 17.005], [-7.148, 0.197, 17.246], [-2.647, 1.302, 16.916], [-11.197, -3.925, 17.085], [-8.902, -3.338, 15.395], [-5.965, 6.199, 15.395], [-1.376, 7.153, 15.395], [-10.003, 2.384, 15.395], [-5.414, 3.338, 15.395], [-0.826, 4.292, 15.395], [-9.452, -0.477, 15.395], [-4.864, 0.477, 15.395], [-0.275, 1.43, 15.395], [-6.883, -1.43, 14.517], [-2.294, -0.477, 14.517], [-12.572, 3.338, 14.517], [-7.984, 4.292, 14.517], [-3.395, 5.245, 14.517], [-12.022, 0.477, 14.517], [-7.433, 1.43, 14.517], [-2.845, 2.384, 14.517], [-11.471, -2.384, 14.517], [-9.177, -1.907, 12.856], [-4.588, -0.954, 12.856], [-1.652, 8.583, 12.856], [-10.278, 3.815, 12.856], [-5.69, 4.768, 12.856], [-1.101, 5.722, 12.856], [-9.727, 0.954, 12.856], [-5.139, 1.907, 12.856], [-0.551, 2.861, 12.856], [-7.158, 0.0, 11.992], [-2.57, 0.954, 11.992], [-11.196, -3.815, 11.992], [-6.607, -2.861, 11.992], [-3.671, 6.676, 11.992], [-12.297, 1.907, 11.992], [-7.708, 2.861, 11.992], [-3.12, 3.815, 11.992], [-11.746, -0.954, 11.992], [-9.452, -0.477, 10.328], [-4.864, 0.477, 10.328], [-0.275, 1.43, 10.328], [-8.902, -3.338, 10.328], [-5.965, 6.199, 10.328], [-1.376, 7.153, 10.328], [-10.003, 2.384, 10.328], [-5.414, 3.338, 10.328], [-0.826, 4.292, 10.328], [-7.433, 1.43, 9.456], [-2.845, 2.384, 9.456], [-11.471, -2.384, 9.456], [-6.883, -1.43, 9.456], [-2.294, -0.477, 9.456], [-12.572, 3.338, 9.456], [-7.984, 4.292, 9.456], [-3.395, 5.245, 9.456], [-12.022, 0.477, 9.456], [-9.727, 0.954, 7.857], [-5.139, 1.907, 7.857], [-0.551, 2.861, 7.857], [-9.177, -1.907, 7.857], [-4.588, -0.954, 7.857], [-1.652, 8.583, 7.857], [-10.278, 3.815, 7.857], [-5.69, 4.768, 7.857], [-1.101, 5.722, 7.857], [-7.708, 2.861, 7.031], [-3.12, 3.815, 7.031], [-11.746, -0.954, 7.031], [-7.158, 0.0, 7.031], [-2.57, 0.954, 7.031], [-11.196, -3.815, 7.031], [-6.607, -2.861, 7.031], [-3.671, 6.676, 7.031], [-12.297, 1.907, 7.031]]}}], "notes_on_the_results": {"notes": ["in the first cell, the contact's top atoms have rearranged, by up to 0.61 Å over the learned potential's relaxation and DFT's, while the slab's underside was held flat, so the barriers and the step in the vacuum level include any change that this makes in the contact", "in the first cell, the atoms of the sheet's lowest plane differ in height by 1.1 Å, so the barriers are means over unlike places", "in the second cell, the contact's top atoms have rearranged, by up to 0.62 Å over the learned potential's relaxation and DFT's, while the slab's underside was held flat, so the barriers and the step in the vacuum level include any change that this makes in the contact", "in the second cell, the atoms of the sheet's lowest plane differ in height by 1.1 Å, so the barriers are means over unlike places", "a bond in the sheet has changed by over 10%, so the barriers only say where the free sheet's edges would lie"]}, "run_times": ["starting structure from the learned potential PET-MAD, 2 runs (111 to 129 atoms): 138 to 145 s each on 16 vCPUs (AMD EPYC, Intel Xeon).", "r²SCAN+rVV10 relaxation in our DFT code, 2 runs (111 to 129 atoms): 1,220 to 1,354 s each on 60 vCPUs (AMD EPYC).", "r²SCAN+rVV10 single point in our DFT code, 2 runs (111 to 129 atoms): 249 to 272 s each on 60 vCPUs (AMD EPYC).", "r²SCAN+rVV10 single points on the whole and its two parts in our DFT code, 2 runs (111 to 129 atoms): 257 to 326 s each on 60 vCPUs (AMD EPYC)."]}